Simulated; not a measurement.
{"formula": "Ba2CdZnAs2F2", "space_group": "P-4m2", "property": "refractive index and optical absorption", "method": {"name": "r²SCAN by independent particles, moved to HSE06's gap, without excitons, local fields, phonons or spin–orbit coupling", "program": "dft", "known_error": "In our tests on 54 crystals with direct gaps over 1.2 eV, it missed the refractive index measured below the gap by 3% on average, while Abbe numbers were about a quarter too high, and absorption near the edge was often only half the measured."}, "notes": ["The onsets share the error of HSE06's gap. In our tests on 150 semiconductors to which it gave 1 to 4 eV, HSE06 missed the measured gap by 0.3 eV on average, and was up to about 1 eV too narrow in ionic ones."], "caution": "Some of these results are doubtful; see the notes after them.", "values": {"refractive_index_at_long_wavelengths": 2.71, "electronic_permittivity": 7.34, "refractive_index_at_589_nm": 3.07, "refractive_index_at_589_nm_by_polarisation": {"across c": 3.2, "along c": 2.79}, "birefringence_at_long_wavelengths": 0.227, "birefringence_at_589_nm": 0.407, "abbe_number": null, "onset_of_direct_absorption_at_1_per_μm_eV": 2.34, "onset_above_band_gap_eV": 1.05, "onset_of_direct_absorption_at_10_per_μm_eV": 2.81, "direct_absorption_at_589_nm_per_μm": 0.27, "efficiency_of_an_ideal_solar_cell_0.5_μm_thick_by_direct_absorption_percent": 11.0}, "structure": {"cell": {"a": 4.337, "c": 9.582}, "sites": [["Ba", "2g", 0, 0.5, 0.342], ["Cd", "1a", 0, 0, 0], ["Zn", "1b", 0.5, 0.5, 0], ["As", "2g", 0, 0.5, 0.8336], ["F", "1c", 0.5, 0.5, 0.5], ["F", "1d", 0, 0, 0.5]], "relaxed_in": "r²SCAN", "starting_structure": "a calculated one from the Open Quantum Materials Database"}, "ground_state": {"method": "r²SCAN", "program": "dft", "energy_above_hull_meV_per_atom": 18, "magnetic_order": "none"}, "notes_on_the_results": {"notes": ["Every transition is moved up by 0.37 eV, which makes the least direct gap 1.28 eV, as in HSE06. That is also its band gap.", "The transition across r²SCAN's least direct gap, at Γ, is weak: its Kane energy 2|p|²/m is 0.08 eV, as a mean over polarisations (0.13 across c and 0.00 along c). That is summed over the 2 transitions within about 0.03 eV of the lowest. The first transition at that point whose mean Kane energy is 1 eV or more lies 1.10 eV higher.", "Direct absorption that is under 1 per μm, but can still matter in a thick piece, begins at the least direct gap of 1.28 eV.", "Some polarisation reaches 1 per μm at 2.32 eV, and at 2.79 eV all of them do, a spread of 0.47 eV. By axis, it is first reached at 2.32 eV across c and 2.79 eV along c.", "Up to 8 eV, the mean ε₂, smoothed by 0.1 eV, has a peak of 14 at 3.8 eV.", "Light of 589 nm lies above the direct gap, so the index there is the real part of a complex one, which we haven't tested and which can change fast with the wavelength. The mean index rises by 0.4165 from 656 to 486 nm, for an Abbe number of 5.0, which doesn't count, since the crystal absorbs at or near those wavelengths.", "Sunlight (AM1.5G) offers 36.2 mA/cm² above the band gap of 1.28 eV, of which a film 500 nm thick on a mirror, with no reflection at its front, absorbs 12.4. With only the radiative loss of a perfect absorber with that gap, a film's efficiency would be 11.0%.", "Spin–orbit coupling, which is left out, narrows the band gap by 0.09 eV, and may move the onsets by as much.", "The remaining notes are on the crystal's structure and ground state.", "At its size, the gap in r²SCAN is typically 20 to 40% too narrow, by our tests, and can be under half the real one."]}, "run_times": {"this_property": ["HSE06 single point (8 atoms, 72 k-points): 20 s on 16 vCPUs (Intel Xeon).", "r²SCAN single point with independent-particle optics (8 atoms, 192 k-points, 48-point k-mesh for the optics, 93 bands, k·p interpolation between the k-points): 80 s on 4 vCPUs (Intel Xeon).", "r²SCAN single point with independent-particle optics (8 atoms, 192 k-points, 1 k-point for the optics, 23 empty bands): 26 s on 4 vCPUs (Intel Xeon).", "Together these used 12 vCPU-minutes."]}}